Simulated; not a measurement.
{"formula": "Y5ScN6", "space_group": "C2/m", "property": "dielectric response", "method": {"name": "r²SCAN perturbation theory, at 0 K", "program": "dft", "known_error": "In our tests against measurements, in r²SCAN, electronic permittivities over 5, in transition metals' compounds, were typically 16% too high (12 crystals), and static ones over 40 were from 6 to 130% too high, the largest worst (8, mostly measured at room temperature)."}, "notes": ["In our tests on crystals that have gaps under 1.5 eV and no Pb or Bi, the electronic permittivity was up to 40% off.", "The indices and the reflectance, at normal incidence, hold well below the gap and above the vibrations, and the polarisability is by Clausius and Mossotti's relation. A single permittivity is a mean over directions, and the single index and the reflectance follow from the mean electronic permittivity. The principal indices are listed lowest first, and the birefringence is their spread.", "Tensors have x along a and y in the plane of a and b, and a Born tensor is that of the atom at its site's listed position, with a row for each direction of the field. An element's sites are numbered in the structure's order.", "The listed frequencies are harmonic, at Γ and transverse, with each degenerate set given once. Stability away from Γ wasn't calculated."], "caution": "Some of these results are doubtful; see the notes after them.", "values": {"static_permittivity": 111, "electronic_permittivity": 9.74, "ionic_permittivity": 101, "refractive_index": 3.12, "principal_refractive_indices": [3.117, 3.119, 3.126], "birefringence": 0.009, "reflectance_below_the_gap": 0.265, "electronic_polarisability_Å3_per_formula_unit": 30.1, "static_permittivity_tensor": [[103, 0, 17], [0, 103, 0], [17, 0, 126]], "electronic_permittivity_tensor": [[9.73, 0, 0.02], [0, 9.73, 0], [0.02, 0, 9.76]], "born_charges_e": [{"site": "Y1", "mean": 4.33, "tensor": [[4.47, 0, 0.1], [0, 4.12, 0], [0.05, 0, 4.42]]}, {"site": "Y2", "mean": 4.33, "tensor": [[4.19, 0, -0.05], [0, 4.36, 0], [-0.01, 0, 4.42]]}, {"site": "Y3", "mean": 4.34, "tensor": [[4.41, 0, 0.01], [0, 4.42, 0], [-0.02, 0, 4.18]]}, {"site": "Sc", "mean": 4.02, "tensor": [[3.97, 0, 0.02], [0, 3.99, 0], [0.06, 0, 4.11]]}, {"site": "N1", "mean": -4.24, "tensor": [[-4.29, 0, 0.1], [0, -4.2, 0], [0.1, 0, -4.23]]}, {"site": "N2", "mean": -4.3, "tensor": [[-4.27, 0.04, -0.06], [0.05, -4.31, 0.08], [-0.06, 0.08, -4.32]]}], "infrared_active_frequencies_cm-1": [117, 139, 140, 155, 160, 165, 200, 221, 235, 269, 269, 329, 407, 411, 427, 430, 509, 514], "permittivity_that_each_adds": [31.6, 8.31, 4.08, 16.7, 16.0, 3.62, 8.54, 5.59, 5.0, 0.17, 0.75, 0.02, 0.11, 0.2, 0.23, 0.23, 0.04, 0.01], "other_optical_frequencies_cm-1": [155, 179, 199, 221, 251, 257, 320, 341, 407, 413, 418, 436, 482, 511, 586], "highest_polar_longitudinal_frequency_cm-1": 575}, "structure": {"cell": {"a": 5.923, "b": 10.26, "c": 5.92, "beta": 109.47}, "sites": [["Y", "2a", 0, 0, 0], ["Y", "4g", 0, 0.335, 0], ["Y", "4h", 0, 0.1669, 0.5], ["Sc", "2d", 0, 0.5, 0.5], ["N", "4i", 0.2568, 0, 0.7452], ["N", "8j", 0.2443, 0.3375, 0.7455]], "relaxed_in": "r²SCAN", "starting_structure": "a calculated one from the Alexandria database"}, "ground_state": {"method": "r²SCAN", "program": "dft", "energy_above_hull_meV_per_atom": 35, "magnetic_order": "none"}, "notes_on_the_results": {"notes": ["The k-mesh may be coarse for the vibrations. It wasn't refined further, since a small error in their forces would change the static permittivity by under 4%.", "The least direct gap is only 0.98 eV in r²SCAN, whose gaps are usually too narrow, so the electronic permittivity and the figures that follow from it may be too large. In our tests r²SCAN's ε∞ was 7% above measurement in GaAs, but 29% in Cu₂O, whose band edge has d states.", "Of the 101 that the ions add to the mean permittivity, 31.6 comes from the vibration at 117 cm⁻¹ (kinetic energy 47% N, 40% Sc and 13% Y), 16.7 from that at 155 cm⁻¹ (49% Y and 43% N) and 16.0 from that at 160 cm⁻¹ (43% N, 40% Y and 17% Sc). The polar vibrations' mean frequency, weighted by what each adds and taken over inverse squares, is 145 cm⁻¹.", "The lowest optical vibration's kinetic energy is 47% N, 40% Sc and 13% Y, and the highest one's 100% N.", "The structure's symmetry forbids piezoelectricity.", "The remaining notes are on the crystal's structure and ground state.", "At its size, the gap in r²SCAN is typically 20 to 40% too narrow, by our tests, and can be under half the real one."]}, "run_times": {"this_property": ["r²SCAN DFPT Γ-point phonons, permittivity and Born charges with their ground state (12 atoms, 135 k-points, 525-point k-mesh for the density and further k-points of its own for the field's response): 1.7 min on 16 vCPUs (AMD EPYC)."]}}